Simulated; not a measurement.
{"property": "core-level binding energies and their shifts (XPS)", "surface": "bare amorphous InGaZnO₄", "species": "InEt3 (triethylindium), after a reaction on the surface. It is split into C4H10In (bonded to the surface's O) and C2H5 (bonded to the surface's In). Within the adsorbate 1 In–C bond opened. Within the slab 1 In–O bond opened and 1 In–O bond formed.", "structure_from": "r²SCAN+rVV10 in our DFT code relaxed it, after a search with a learned potential. That search was for the whole adsorbate and met this product on the way, so other products may lie lower, and the barrier to it wasn't calculated. In that functional it lies at -2.98 eV from the clean slab and the free adsorbate.", "series": ["Core levels of the products of the adsorption of compounds of In on bare amorphous InGaZnO₄, changing the ligands", "Core levels of the products of the adsorption of the compounds MEt3 on bare amorphous InGaZnO₄, changing the central atom M"], "slab": "The slab was cut from a glass that the learned potential PET-MAD-S 1.6 quenched from the melt, and that r²SCAN+rVV10 relaxed to zero stress. Its lower part is held, and carries three split water molecules. That potential placed the water, and annealed the slab, and r²SCAN+rVV10 then chose among several forms. Here its cell has 51 O, 12 Zn, 13 In, 12 Ga, 21 H and 6 C in all, on 1.16 nm², which makes 0.86 of the added species per nm². This is one patch of 1.2 nm² of one glass, whose sites differ from each other and from other patches'.", "definition": "A binding energy is the energy that takes one electron out of that atom's core shell, with the other electrons relaxed and the nuclei held, as in the main line of an X-ray photoelectron spectrum (XPS). It counts from the clean face's vacuum level, with the substrate's own lines held where they are on the clean face, as spectra are aligned in practice. A measured spectrum counts from the sample's Fermi level, and so lies several eV lower, so it's the distances between the lines here, the substrate's included, that compare with one. A shift is this line less the other, so that a positive one is a higher binding energy. Its initial-state part is the change in the depth of the shell's Kohn–Sham level without a hole, and its final-state part is the rest, which is negative where the hole is better screened. Satellites, multiplets and vibrations are left out.", "method": "Plane-wave PAW DFT in VASP 6.6.1, in r²SCAN, HSE06 and PBEsol, all on that one structure, with a cutoff of 450 eV, real-space projectors, Gaussian smearing of 0.05 eV, the Γ point, and the Coulomb kernel cut off across the vacuum. The PAW files are O, Zn, In_d, Ga_d, H and C. Each energy is the difference of two self-consistent total energies, with and without the hole (ΔSCF). The hole is spherical and has no spin, and the rest of the core is frozen. The runs have no spin. The electron leaves the slab. Our own classical correction turns the thin slab, with a hole in every cell, into a thick solid with one hole. It treats the hole as a charge in a layered dielectric (after Komsa and Pasquarello, Phys. Rev. Lett. 110, 095505, 2013), whose permittivity is the slab's own answer to a field in r²SCAN. With a hole the bands' fillings are held, with few or no empty bands, so VASP's warnings of too few bands and of their order are expected. The energy is minimised until a step gains under 3 meV, or for at most 16 steps (twice, if those still gain over 30), in PBEsol from the ground state's orbitals, and then in each other functional from the last one's. That aims at the state which grows out of the ground state, though where the hole pulls an empty level down, electrons can drift into it. Charges are Bader's, from critic2, and count the hole's own. They're only a rough guide to a shift, since a hole makes its atom's basin swell, and the border between two atoms of one element moves easily. So a species' gain of Bader electrons overstates what the hole draws from the slab, most of all where its atom is bonded to the surface. A bond here is a distance within about 0.4 Å of the sum of two covalent radii.", "scale": "The calculation gives only differences, so each functional is made to match one measured line of each element, which no shift depends on: In 3d5/2 at 443.9 eV from the Fermi level in indium (as given by the X-Ray Data Booklet), with HSE06 made to match r²SCAN on InMe3 gas instead; C 1s at 290.84 eV in CH4 gas (as given by Wang and Chong, 2025); O 1s at 539.9 eV in H2O gas (as given by Ozaki et al., 2016); Ga 2p3/2 at 1116.4 eV from the Fermi level in gallium (as given by the X-Ray Data Booklet), with HSE06 made to match r²SCAN on GaMe3 gas instead; Zn 2p3/2 at 1021.8 eV from the Fermi level in zinc (as given by the X-Ray Data Booklet), with HSE06 made to match r²SCAN on ZnMe2 gas instead. ", "known_errors": "Our lab check was on OH, water and small molecules on oxides, half of them on TiO₂. r²SCAN missed 14 measured shifts between two lines of one element in one sample by 0.30 eV on average, or 11% of their mean size (HSE06 by 0.31 eV and PBEsol by 0.29 eV), and by 1.1 at most, and had the right sign in 14 of the 14 of 0.2 eV or more. It missed 4 distances between lines of unlike elements by 0.34 eV on average, or 0.16% (HSE06 by 0.26 eV and PBEsol by 0.53 eV), and by 0.5 at most. That met our own marks. It had no case like this one, with such a species on this sort of substrate, so these values' errors may be larger. The scale of In, Ga and Zn is set in a metallic crystal, and carries over to other materials less well. On such scales r²SCAN's binding energies of gases were off from measurements by -0.1 to +0.1 eV for Sn, -1.2 to -0.3 eV for Ti, -1.1 to -0.3 eV for Cr, +0.3 to +0.4 eV for Fe and +0.2 to +0.9 eV for Co (at most 0.3%), and no other element was tested. A distance between such a line and another element's has that error too, and shifts between like compounds should be surer. On the molecules by which we chose the PAW files, r²SCAN's shifts differed on average from those of all-electron PySCF, whose whole core relaxes, by 0.04 eV for In (2%; 3 molecules; 0.08 eV in the final-state part alone), 0.05 eV for C (1%; 10 molecules; 0.03 eV in the final-state part alone), 0.03 eV for O (2%; 8 molecules; 0.05 eV in the final-state part alone), 0.04 eV for Ga (2%; 4 molecules; 0.29 eV in the final-state part alone) and 0.14 eV for Zn (6%; 3 molecules; 0.29 eV in the final-state part alone). In tests on a few insulators and semiconductors, a line moved by 0.03 eV on average and 0.16 at most with the holes twice as far apart, at the same coverage (21 holes, in PBEsol); by 0.03 eV on average and 0.10 at most with a thicker slab (9 holes, in PBEsol); by 0.01 eV on average and 0.08 at most with a finer k-mesh (15 holes, in PBEsol); by 0.03 eV on average and 0.13 at most with a cutoff of 600 eV and exact projectors (9 holes, in r²SCAN). Between our thin slabs of one compound, the distance of the substrate's own lines from each other varies by up to about 0.4 eV (0.7 in SrTiO₃). No shift of a surface species from a free molecule was checked against measurements, and such a one also has the error of the face's vacuum level. The lines are for this coverage, and include the field of the species in the other cells. In three PBEsol tests outside metals, a quarter of the coverage moved a line by 0.14 to 0.37 eV, or 14 to 27% of the species' change to the vacuum level. A line also depends on its structure: bonds 0.02 Å shorter moved one molecule's Hf 4f by 0.22 eV.", "substrate": {"about": "Its own lines are of a hole on one atom near the clean slab's middle, which is only 5 Å under its outermost atoms, moved by their initial-state shifts to the mean of that element's atoms there.", "binding_energy_eV": {"In 3d5/2": {"r²SCAN": 450.38, "HSE06": 450.5, "PBEsol": 450.19}, "Ga 2p3/2": {"r²SCAN": 1123.01, "HSE06": 1123.15, "PBEsol": 1122.76}, "Zn 2p3/2": {"r²SCAN": 1027.16, "HSE06": 1027.3, "PBEsol": 1027.0}, "O 1s": {"r²SCAN": 536.04, "HSE06": 536.05, "PBEsol": 536.09}}, "standard_deviation_of_those_atoms'_levels_in_r²SCAN_eV": {"In": 0.25, "Ga": 0.2, "Zn": 0.23, "O": 0.27}, "electronic_permittivity_in_the_slab's_middle_in_r²SCAN": 4.2, "change_of_the_vacuum_level_from_the_clean_face's_in_r²SCAN_eV": -1.02}, "lines": [{"line": "In 3d5/2", "atom": "In1", "which_is": "In in C4H10In, bonded to 2 C, and to 2 O of the surface", "atoms_like_it_with_itself": 1, "bond_lengths_ang": {"C": [2.17, 2.17], "surface O": [2.2, 2.22]}, "height_over_the_clean_face's_outermost_heavy_atom_ang": 0.4, "binding_energy_eV": {"r²SCAN": 450.19, "HSE06": 450.24, "PBEsol": 450.05}, "shifts": [{"from": "the substrate's own line", "eV": {"r²SCAN": -0.2, "HSE06": -0.26, "PBEsol": -0.15}, "initial-state_part_in_r²SCAN_eV": -0.15, "final-state_part_in_r²SCAN_eV": -0.05}, {"from": "free InEt3's In bonded to 3 C", "eV": {"r²SCAN": 0.06, "HSE06": 0.11, "PBEsol": -0.08}, "initial-state_part_in_r²SCAN_eV": 1.15, "final-state_part_in_r²SCAN_eV": -1.09}], "in_r²SCAN": {"bader_charge_without_and_with_the_hole_e": [1.37, 1.73], "species'_gain_of_bader_electrons_with_the_hole": 0.21, "correction_for_the_hole's_images_already_included_eV": 2.93}}, {"line": "C 1s", "atom": "C2", "which_is": "C in C2H5, bonded to 2 H and C, and to In of the surface", "atoms_like_it_with_itself": 1, "bond_lengths_ang": {"H": [1.09, 1.09], "C": [1.53], "surface In": [2.18]}, "height_over_the_clean_face's_outermost_heavy_atom_ang": 0.8, "binding_energy_eV": {"r²SCAN": 289.87, "HSE06": 289.98, "PBEsol": 289.93}, "shifts": [{"from": "free InEt3's C bonded to 2 H, C and In", "eV": {"r²SCAN": 0.61, "HSE06": 0.67, "PBEsol": 0.52}, "initial-state_part_in_r²SCAN_eV": 1.74, "final-state_part_in_r²SCAN_eV": -1.13}], "in_r²SCAN": {"bader_charge_without_and_with_the_hole_e": [-0.35, -1.16], "species'_gain_of_bader_electrons_with_the_hole": 0.44, "correction_for_the_hole's_images_already_included_eV": 2.93}}, {"line": "C 1s", "atom": "C3", "which_is": "C in C4H10In, bonded to 2 H, C and In", "atoms_like_it_with_itself": 2, "bond_lengths_ang": {"H": [1.09, 1.09], "C": [1.52], "In": [2.17]}, "height_over_the_clean_face's_outermost_heavy_atom_ang": 2.5, "binding_energy_eV": {"r²SCAN": 289.65, "HSE06": 289.74, "PBEsol": 289.71}, "shifts": [{"from": "free InEt3's C bonded to 2 H, C and In", "eV": {"r²SCAN": 0.39, "HSE06": 0.43, "PBEsol": 0.3}, "initial-state_part_in_r²SCAN_eV": 1.31, "final-state_part_in_r²SCAN_eV": -0.92}], "in_r²SCAN": {"bader_charge_without_and_with_the_hole_e": [-0.33, -1.17], "species'_gain_of_bader_electrons_with_the_hole": 0.16, "range_of_the_like_atoms'_initial-state_shifts_from_this_one_eV": [0.0, 0.14], "correction_for_the_hole's_images_already_included_eV": 3.19}}, {"line": "C 1s", "atom": "C4", "which_is": "C in C4H10In, bonded to 3 H and C", "atoms_like_it_with_itself": 2, "bond_lengths_ang": {"H": [1.09, 1.09, 1.09], "C": [1.52]}, "height_over_the_clean_face's_outermost_heavy_atom_ang": 2.9, "binding_energy_eV": {"r²SCAN": 290.6, "HSE06": 290.65, "PBEsol": 290.53}, "shifts": [{"from": "free InEt3's C bonded to 3 H and C", "eV": {"r²SCAN": 0.34, "HSE06": 0.38, "PBEsol": 0.25}, "initial-state_part_in_r²SCAN_eV": 1.23, "final-state_part_in_r²SCAN_eV": -0.89}], "in_r²SCAN": {"bader_charge_without_and_with_the_hole_e": [-0.01, -1.1], "species'_gain_of_bader_electrons_with_the_hole": 0.13, "range_of_the_like_atoms'_initial-state_shifts_from_this_one_eV": [0.0, 0.13], "correction_for_the_hole's_images_already_included_eV": 3.31}}, {"line": "C 1s", "atom": "C5", "which_is": "C in C2H5, bonded to 3 H and C", "atoms_like_it_with_itself": 1, "bond_lengths_ang": {"H": [1.09, 1.09, 1.1], "C": [1.53]}, "height_over_the_clean_face's_outermost_heavy_atom_ang": 0.8, "binding_energy_eV": {"r²SCAN": 290.84, "HSE06": 290.95, "PBEsol": 290.73}, "shifts": [{"from": "free InEt3's C bonded to 3 H and C", "eV": {"r²SCAN": 0.59, "HSE06": 0.68, "PBEsol": 0.44}, "initial-state_part_in_r²SCAN_eV": 1.83, "final-state_part_in_r²SCAN_eV": -1.24}], "in_r²SCAN": {"bader_charge_without_and_with_the_hole_e": [0.04, -1.09], "species'_gain_of_bader_electrons_with_the_hole": 0.22, "correction_for_the_hole's_images_already_included_eV": 2.94}}, {"line": "In 3d5/2", "atom": "In6", "which_is": "surface In bonded to 3 O, and to C of the species", "atoms_like_it_with_itself": 1, "bond_lengths_ang": {"O": [2.08, 2.12, 2.12], "species C": [2.18]}, "height_over_the_clean_face's_outermost_heavy_atom_ang": -0.6, "binding_energy_eV": {"r²SCAN": 450.36, "HSE06": 450.44, "PBEsol": 450.23}, "shifts": [{"from": "the substrate's own line", "eV": {"r²SCAN": -0.02, "HSE06": -0.06, "PBEsol": 0.03}, "initial-state_part_in_r²SCAN_eV": -0.02, "final-state_part_in_r²SCAN_eV": 0.0}], "in_r²SCAN": {"bader_charge_without_and_with_the_hole_e": [1.61, 2.01], "correction_for_the_hole's_images_already_included_eV": 2.8}}, {"line": "O 1s", "atom": "O7", "which_is": "surface O bonded to Ga and In, and to In of the species", "atoms_like_it_with_itself": 2, "bond_lengths_ang": {"Ga": [1.82], "In": [2.12], "species In": [2.2]}, "height_over_the_clean_face's_outermost_heavy_atom_ang": -0.8, "binding_energy_eV": {"r²SCAN": 536.0, "HSE06": 536.01, "PBEsol": 536.06}, "shifts": [{"from": "the substrate's own line", "eV": {"r²SCAN": -0.04, "HSE06": -0.04, "PBEsol": -0.03}, "initial-state_part_in_r²SCAN_eV": -0.11, "final-state_part_in_r²SCAN_eV": 0.07}], "in_r²SCAN": {"bader_charge_without_and_with_the_hole_e": [-1.27, -0.78], "range_of_the_like_atoms'_initial-state_shifts_from_this_one_eV": [0.0, 0.13], "correction_for_the_hole's_images_already_included_eV": 2.76}}, {"line": "In 3d5/2", "atom": "In8", "which_is": "surface In bonded to 6 O", "atoms_like_it_with_itself": 1, "bond_lengths_ang": {"O": [2.1, 2.11, 2.17, 2.23, 2.39, 2.42]}, "height_over_the_clean_face's_outermost_heavy_atom_ang": -3.7, "binding_energy_eV": {"r²SCAN": 450.48, "HSE06": 450.58, "PBEsol": 450.22}, "shifts": [{"from": "the substrate's own line", "eV": {"r²SCAN": 0.1, "HSE06": 0.08, "PBEsol": 0.03}, "initial-state_part_in_r²SCAN_eV": 0.16, "final-state_part_in_r²SCAN_eV": -0.06}], "in_r²SCAN": {"bader_charge_without_and_with_the_hole_e": [1.92, 2.33], "correction_for_the_hole's_images_already_included_eV": 2.57}}, {"line": "O 1s", "atom": "O9", "which_is": "surface O bonded to Ga and 2 In", "atoms_like_it_with_itself": 1, "bond_lengths_ang": {"Ga": [1.83], "In": [2.08, 2.39]}, "height_over_the_clean_face's_outermost_heavy_atom_ang": -2.9, "binding_energy_eV": {"r²SCAN": 535.94, "HSE06": 535.98, "PBEsol": 535.96}, "shifts": [{"from": "the substrate's own line", "eV": {"r²SCAN": -0.1, "HSE06": -0.07, "PBEsol": -0.13}, "initial-state_part_in_r²SCAN_eV": 0.08, "final-state_part_in_r²SCAN_eV": -0.18}], "in_r²SCAN": {"bader_charge_without_and_with_the_hole_e": [-1.26, -0.79], "correction_for_the_hole's_images_already_included_eV": 2.6}}], "agreement_of_the_functionals": {"shifts_whose_sign_they_agree_on": 5, "shifts_whose_sign_they_disagree_on": 0, "other_shifts_within_0.1_eV_of_zero_in_one_or_more": 5, "their_mean_span": "0.12 eV, or 49% of the shifts' mean size"}, "clean_face's_top_atoms'_binding_energies_in_r²SCAN_eV": ["O bonded to Ga and In, 0.0 Å deep: 535.19", "In bonded to 4 O, 1.1 Å deep: 450.23", "O bonded to 2 Ga and Zn, 3.1 Å deep: 536.43", "O bonded to Zn and 2 Ga, 0.9 Å deep: 537.14", "O bonded to Ga, Zn and In, 2.0 Å deep: 536.06", "O bonded to Ga, Zn and In, 2.1 Å deep: 536.50", "O bonded to 3 Ga, 2.8 Å deep: 535.98", "O bonded to 3 Ga, 1.5 Å deep: 537.15", "O bonded to 2 Ga, 0.4 Å deep: 535.70"], "structure": {"about": "In Å, with z along the outward normal. The atoms with lines are numbered, and the rest of the species and the slab's nearest atoms follow.", "cell_ang": [[10.829, 0.0, 0.0], [0.318, 10.751, 0.0], [0.0, 0.0, 26.0]], "atoms": ["In1 0.00 0.00 0.00", "C2 -1.63 -4.41 0.42", "C3 0.14 -0.38 2.13", "C4 -0.33 -1.75 2.57", "C5 -3.08 -4.90 0.43", "In6 -1.27 -2.74 -0.93", "O7 0.58 -1.75 -1.20", "In8 -3.15 -2.54 -4.05", "O9 -2.21 -0.47 -3.32", "C 2.53 0.90 -1.18", "C 1.08 1.40 -1.25", "H 3.07 1.14 -2.10", "H 2.62 -0.18 -1.05", "H 3.05 1.37 -0.35", "H 0.70 1.34 -2.27", "H 0.99 2.43 -0.91", "H -3.38 -5.31 -0.54", "H -3.23 -5.71 1.15", "H -3.79 -4.10 0.68", "H -0.96 -5.22 0.11", "H -1.33 -4.10 1.42", "H -1.38 -1.92 2.31", "H 0.26 -2.55 2.12", "H -0.25 -1.88 3.66", "H 1.18 -0.21 2.41", "H -0.44 0.41 2.62", "Ga 1.48 -1.72 -2.78", "Ga -3.01 -0.01 -1.73", "In -0.76 0.43 -4.51", "O -1.64 -3.43 -2.86", "O -1.56 -2.44 -5.41", "O -2.01 -0.81 -0.46", "O -5.02 -1.50 -4.38", "O -4.39 -2.80 -2.22", "Zn -4.73 -4.65 -2.35", "O -0.83 -6.84 -2.06", "O -3.91 -4.55 -5.16", "O -6.10 3.14 -0.71", "O -3.55 -6.11 -2.89", "O 1.10 -0.42 -4.04", "Zn 0.56 -7.15 -3.38", "O 3.39 -2.03 -2.69", "O -6.86 0.75 -4.57", "O 2.48 -7.22 -3.42", "O 0.13 2.37 -4.76", "Ga -5.12 1.89 -1.62", "O -3.59 0.62 -5.56", "Zn -2.47 -7.62 -1.95", "Zn -1.60 -5.29 -2.88", "O -5.51 2.77 -3.21"]}, "run_times": ["the ground state of a slab in VASP, in PBEsol and then r²SCAN and then HSE06, with its answer to a field (115 atoms): 2,042 s on 16 vCPUs (AMD EPYC).", "a core hole of a slab in VASP, in PBEsol and then r²SCAN and then HSE06, 9 runs (115 atoms): 1,041 to 1,482 s each on 16 vCPUs (AMD EPYC, Intel Xeon)."]}